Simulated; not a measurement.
{"property": "binding of a point defect to a dislocation", "host": "SiC", "host_structure": "zinc-blende", "dislocation": "30° Shockley partial", "burgers_vector": "1/6⟨112⟩, 1.78 Å long", "line": "⟨110⟩", "glide_plane": "{111}", "core": "Si core", "form": "glide set, with its core atoms paired along the line", "defect": "F in place of C", "series": ["Substitutes for C, and its vacancy, at the 30° Shockley partial (Si core) in 3C-SiC, by defect", "F in place of C at the dislocations of 3C-SiC, by dislocation"], "definition": "The defect's energy in the perfect crystal less that at its best place found at the core, each over the same cell without it, so that a positive value means attraction. The defect is defined by the atoms added and removed, and may take any shape. The main value has the Fermi level at the middle of each method's own gap, and on each side the charge that HSE06 makes stable there, among those found. The cores' own bands keep their filling.", "cell": "A periodic cell of 576 atoms, 12.3 Å long along the line, has two straight dislocations of opposite sign, joined by a ribbon of intrinsic stacking fault. Each lies 15 Å from the nearest other, and the cell was strained to cancel its mean stress, except along the line. The two cores are chemically unlike. One dislocation takes the defect.", "method": "Plane-wave PAW DFT in our DFT code, at 0 K, with no vibrations or spin–orbit coupling. Every run has a cutoff of 330 eV (the middle of its fade, and below the program's default for many elements) and Gaussian smearing of 0.01 eV. r²SCAN relaxed the structures, at its own lattice. The values in HSE06 and a dielectric-dependent r²SCAN hybrid (15.3% exact exchange, which is 1/ε∞ in r²SCAN) are single points on those. Each supercell's energy follows our DFT code's search for lower electronic states, magnetic ones included. The reference is a perfect supercell of 576 atoms with the same length along the line. Forces are under 0.02 eV/Å, at the k-point (¼, ¼, ¼). Charged cells have Kumagai and Oba's correction, with r²SCAN's static permittivity (a mean of 9.8), and the two cells are aligned by the potential at the atoms farthest from the cores. A charge counts only where our own test finds its carriers bound to the defect, and not spread through the cell or along a core. A carrier that only a hybrid's own relaxation would trap is missed.", "search": "At the core the learned potential PET-MAD made 66 relaxations, from unlike sites and from random leaps. At each charge of the main search another learned potential relaxed 46 starts. DFT relaxed 31 structures: the lowest of those and some sites picked for their strain or bonding, and at other charges its own lowest and some with a bond opened, and some for their likeness to the crystal's best. The perfect crystal was searched likewise, with 13 in DFT.", "known_errors": "This kind of calculation missed its small check against measurements. In Si, r²SCAN binds neutral O 44% and neutral B 90% more strongly than measured, and neutral Au 53% more weakly, though measurements average over sites. A weaker check of sites, mostly against images of nitride alloys, passed with 9 of 10: in eight cases in GaN, AlN and diamond (four from one experiment) r²SCAN puts the solute on the observed side of the core, as its size alone would, and in GaN it picks the dislocation that gathers more Al, but not the one that gathers more Mg. Binding energies in other hosts, and the charge levels, are unchecked. In 15 repeats, a cell with 1.8 times the atoms changed r²SCAN's binding by 0.025 eV (3%) on average, and by up to 0.08 eV (20%) for a charged dopant in GaAs. In 5, a longer line changed it by 0.016 eV (1%) on average. In 29 random cases, two searches from different seeds, one twice as wide and neither with exchanges of atoms, gave main values within 0.05 eV in 25. For a vacancy and an interstitial in SiC they differed by 0.6 and 0.7 eV (19 and 66%). In 6 cases the energy at some charge differed by over 0.1 eV, so the other charges and the levels are less sure. On 67 bindings in 14 semiconductors, r²SCAN in VASP differed by 0.024 eV (2%) on average, and at most by 0.18 eV (43%), for Cu in InP. That leaves out five in which VASP ended in another spin state, and those in which it gave no value. In 58 tests of r²SCAN, PBEsol and RPBE on small cells, these settings gave forces within 0.5% of those at 600 eV with the default cores.", "doubts": ["Some of these results are doubtful; see the notes after them."], "charge": {"at_the_core": 1, "in_the_perfect_crystal": 2}, "binding_energy_eV": {"r²SCAN": 1.77, "HSE06": 1.65, "dielectric-dependent r²SCAN hybrid": 1.84}, "agreement": "All find attraction. They span 0.19 eV, or 11% of their mean size.", "by_charge": {"+3": {"r²SCAN at the core": "2 Si at 1.83–2.00 Å, 0.0 μB, but not stable while the clean core is neutral, so the core itself may hold these carriers", "r²SCAN in the perfect crystal": "2 Si at 1.86–2.31 Å, 0.0 μB"}, "+2": {"r²SCAN at the core": "2 Si at 1.76–1.79 Å, 1.0 μB", "r²SCAN in the perfect crystal": "1 Si at 1.79 Å, 1.0 μB", "binding_eV": {"r²SCAN": 1.05}}, "+1": {"r²SCAN at the core": "2 Si at 1.76–1.79 Å, 0.0 μB", "r²SCAN in the perfect crystal": "2 Si at 1.78–1.79 Å, 0.0 μB", "binding_eV": {"r²SCAN": 1.78, "HSE06": 1.77}}, "0": {"r²SCAN at the core": "1 Si at 1.62 Å, 1.0 μB, but not stable while the clean core is neutral, so the core itself may hold these carriers", "r²SCAN in the perfect crystal": "leaves electrons in a band"}, "−1": {"r²SCAN at the core": "1 Si at 1.61 Å, 0.0 μB, but not stable while the clean core is neutral, so the core itself may hold these carriers", "r²SCAN in the perfect crystal": "leaves electrons in a band"}, "−3": {"r²SCAN at the core": "leaves electrons in a band", "r²SCAN in the perfect crystal": "not calculated"}}, "charge_levels": {"about": "Transitions between the charges that count, in eV above the perfect crystal's valence edge, so with no shallow, hydrogen-like ones. HSE06 has only the charges that r²SCAN makes stable, or nearly so, in or near its gap, at the core or in the crystal. The core's are given only within the window in which the clean core stays neutral, as judged by the clean array's bands and by opening a bond to trap two carriers.", "r²SCAN": {"crystal's_gap": 1.72, "in_the_perfect_crystal": {"+3/+2": 0.66, "+2/+1": 0.87}, "window": [0.49, 1.72], "at_the_core": "none found", "binding_eV_with_the_Fermi_level_at_the_window's_ends": [1.23, 1.78]}, "HSE06": {"crystal's_gap": 2.23, "in_the_perfect_crystal": {"+3/+2": 1.09, "+2/+1": 1.24}, "window": [0.77, 2.23], "at_the_core": "none found", "binding_eV_with_the_Fermi_level_at_the_window's_ends": [0.98, 1.77]}}, "by_place": {"about": "r²SCAN's binding at each unlike place that it relaxed, with the charge +1 there and in the perfect crystal.", "columns": ["x from the core's middle (Å)", "y", "the clean site's volume (% over the crystal's)", "nearest atoms", "binding (eV)"], "rows": [[2.2, -0.8, -0.2, "2 Si at 1.76–1.79 Å", 1.78], [-1.9, -0.8, -1.8, "2 Si at 1.73–1.80 Å", 1.64], [1.7, -0.6, 6.8, "2 Si at 1.76–1.82 Å", 1.54], [-1.5, -0.6, 5.5, "2 Si at 1.74–1.81 Å", 1.38], [-1.2, 0.2, -1.8, "2 Si at 1.72–1.73 Å", 1.36], [1.3, 0.1, -0.2, "2 Si at 1.71–1.77 Å", 1.31], [-0.5, -2.0, 6.6, "1 Si at 1.64 Å", 1.26], [0.5, 2.7, -3.0, "2 Si at 1.72–1.74 Å", 0.51], [6.1, -7.4, 0.2, "2 Si at 1.77–1.80 Å", 0.07, "between the dislocations"]]}, "structures_in_r²SCAN": {"about": "Of the main states. Atoms are given in Å from the guest, with z along the line, and at the core y normal to {111}. The crystal's nearest neighbours are 1.89 Å apart. A Löwdin charge depends on its basis, and suits only a comparison of the two places.", "clean_core": {"period_ang": 6.16, "in_6.16_ang_of_line": {"rings_of_3_4_5_or_7_atoms": {"5": 3}, "atoms_without_their_four_usual_neighbours": {"Si bonded to 3 C and 1 Si": 2}}, "shortest_and_longest_bonds_ang": {"Si–C": [1.84, 2.0], "Si–Si": [2.37, 2.37]}, "least_and_greatest_bond_angle_deg": [91, 124]}, "at_the_core": {"ang_from_the_core's_middle": 2.3, "side": "away from the extra half-plane (stretched)", "clean_site's_Voronoi_volume_percent_over_the_crystal's": -0.2, "clean_site's_neighbours": {"Si": 4}, "electron's_potential_energy_at_the_clean_site_over_the_far_atoms'_eV": -0.07, "nearest_atoms": "2 Si at 1.76–1.79 Å", "ang_off_its_site": 0.9, "host_atoms_that_moved_over_0.3_bonds": 0, "Lowdin_charge_e": -0.4, "moment_added_to_the_cell_muB": 0.0, "charge_correction_eV": 0.1, "atoms": ["F 0.00 0.00 0.00", "Si -0.67 -1.62 0.11", "Si 0.56 1.20 -1.21", "C 0.24 -2.08 -1.40", "Si -1.93 1.46 0.75", "C 2.23 0.53 -1.14", "Si 0.19 1.36 2.19", "C 0.17 -1.96 1.75", "C -0.52 0.55 -2.58", "Si 2.06 -1.39 -1.28", "C 1.99 0.59 1.96", "Si 1.98 -1.32 1.83", "Si -2.03 1.38 -1.77", "C -2.51 -1.90 -0.08", "C 0.52 3.04 -0.81", "Si -0.70 -1.35 -2.89", "Si 3.02 1.20 0.48"]}, "in_the_perfect_crystal": {"nearest_atoms": "1 Si at 1.79 Å", "ang_off_its_site": 0.31, "host_atoms_that_moved_over_0.3_bonds": 0, "Lowdin_charge_e": -0.43, "moment_added_to_the_cell_muB": 1.0, "guest's_Hirshfeld_moment_muB": 0.05, "charge_correction_eV": 0.4, "atoms": ["F 0.00 0.00 0.00", "Si -0.84 0.59 -1.46", "Si -0.90 0.64 2.07", "Si 2.25 0.64 0.25", "Si 0.15 -2.33 0.25", "C -0.74 2.42 -1.29", "C 0.15 -0.11 -2.83", "C -2.53 -0.11 -1.29", "C -0.74 2.43 1.79", "C -2.54 -0.11 1.79", "C 1.93 2.43 0.25", "C -1.65 -2.63 0.25", "C 2.83 -0.11 -1.30", "C 1.05 -2.63 -1.30", "C 0.16 -0.11 3.34", "C 2.82 -0.11 1.81", "C 1.05 -2.62 1.81"]}}, "notes_on_the_results": {"doubts": ["Our DFT code warned of replaced_spins in r²SCAN."]}, "run_times": ["r²SCAN relaxation of the host alone in the dipole's cell, with a search for lower electronic states, in our DFT code (576 atoms): 290 s on 16 vCPUs (AMD EPYC).", "a search of a defect's sites and shapes, with the learned potential PET-MAD, 2 runs (576 atoms): 412 to 624 s each on 16 vCPUs (AMD EPYC).", "r²SCAN relaxation of the defect in the dipole's cell, with a search for lower electronic states, in our DFT code, 31 runs (576 atoms): 19 to 43 s each on one H100.", "relaxations with a learned potential, and not DFT, 10 runs (576 atoms): 4 to 17 s each on one shared H100.", "r²SCAN relaxation of the host after the guest has left, in the dipole's cell, with a search for lower electronic states, in our DFT code, 6 runs (576 atoms): 19 to 21 s each on one H100.", "HSE06 single point of the defect in the dipole's cell, with a search for lower electronic states, in our DFT code, 5 runs (576 atoms): 30 to 31 s each on one H100.", "HSE06 single point of the host alone in the dipole's cell, with a search for lower electronic states, in our DFT code (576 atoms): 27 s on one H200.", "r²SCAN relaxation of carriers that the clean core traps, in the dipole's cell, with a search for lower electronic states, in our DFT code, 2 runs (576 atoms): 298 to 303 s each on 16 vCPUs (AMD EPYC).", "HSE06 single point of carriers that the clean core traps, in the dipole's cell, with a search for lower electronic states, in our DFT code (576 atoms): 28 s on one H200.", "dielectric-dependent r²SCAN hybrid single point of the defect in the dipole's cell, with a search for lower electronic states, in our DFT code (576 atoms): 40 s on one H100.", "dielectric-dependent r²SCAN hybrid single point of the host alone in the dipole's cell, with a search for lower electronic states, in our DFT code (576 atoms): 38 s on one H200.", "r²SCAN relaxation of the host alone in the perfect supercell, with a search for lower electronic states, in our DFT code (576 atoms): 245 s on 16 vCPUs (AMD EPYC).", "r²SCAN relaxation of the defect in the perfect supercell, with a search for lower electronic states, in our DFT code, 13 runs (576 atoms): 19 to 47 s each on one H100.", "HSE06 single point of the defect in the perfect supercell, with a search for lower electronic states, in our DFT code, 3 runs (576 atoms): 30 to 32 s each on one H100.", "HSE06 single point of the host alone in the perfect supercell, with a search for lower electronic states, in our DFT code (576 atoms): 29 s on one H200.", "dielectric-dependent r²SCAN hybrid single point of the defect in the perfect supercell, with a search for lower electronic states, in our DFT code (576 atoms): 40 s on one H100.", "dielectric-dependent r²SCAN hybrid single point of the host alone in the perfect supercell, with a search for lower electronic states, in our DFT code (576 atoms): 36 s on one H200."]}